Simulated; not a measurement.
{"material": "amorphous B₆₅Al₃₅ oxide", "family": "silicate glasses and oxynitrides", "design": {"base": "Al", "second": "B", "second_percent": 65, "third": null, "third_percent": 0, "fourth": null, "fourth_percent": 0, "nitrogen": 0}, "nominal_atomic_percent": {"Al": 14.0, "B": 26.0, "O": 60.0}, "method": "The learned potential PET-MAD-S 1.6 cooled 6 melts of about 100 atoms (starting temperature 3100 to 3500 K) at 87 to 97 K/ps, with its pressure corrected to DFT's, to 45% of their starting temperature, and then to 300 K in a few ps. r²SCAN+rVV10 then relaxed each glass's atoms and volume at 0 K. Springs kept the hot anions from pairing. So fast a quench leaves more disorder than a real glass has, and the composition may really crystallise or unmix. VASP then calculated the cells in r²SCAN+rVV10 at one k-point, without spin. A cell counts as relaxed if no force is over 0.15 eV/Å. A learned potential proposes how the ions follow a strain or a field, and directions in which it slides are pinned. That can leave one cell's modulus a fifth too high. The moduli are Voigt's averages, an upper bound. Neighbours are counted within 1.32 times the cation's usual distance to its three nearest anions, and their means are over the cations. The mean bond length averages each kind of bond's median. The formation energy is from the elements' crystals and molecules, whose runs had their own cutoff and k-meshes, with no correction. The electrons' responses are plain r²SCAN's. The spectrum is of independent electrons on a finer mesh, with the empty bands raised by HSE06's shift. Tauc's line is fitted where α is 30,000 to 200,000 per cm, and no gap is given where it ends well below the cells' lowest transitions. The index is at 633 nm, from ε∞ in a finite field, with that spectrum's dispersion.", "check_against_measurements": {"summary": "Against measurements on dense films and bulk glasses of oxides and oxynitrides, this method's mean error, and its root-mean-square error in a change, were: density 1% low and 5% (45 cases); Young's modulus 18% low and 21% (29 cases); index 1% high and 3% (34 cases); dielectric constant κ 3% low and 37% (76 cases); Tauc gap 13% low and 23% (31 cases, and 1 with no value). Over amorphous materials of all sorts, they were 1% high and 2% for 50 bond lengths, and 1% high and 13% for 53 coordination numbers. No formation energy or thermal conductivity was compared.", "properties": {"density": {"bar": "met", "least_change_taken_as_resolved": "12%"}, "Young's modulus": {"bar": "missed, with an error in a change of 21% (23% among films), against a bar of 11% and 64% for predicting no change", "least_change_taken_as_resolved": "26%"}, "refractive index": {"bar": "missed, with an error in a change of 4.1% among films, against a bar of 3.5% and 19% for predicting no change", "least_change_taken_as_resolved": "7%"}, "dielectric constant κ": {"bar": "missed, with an error in a change of 37% (45% among films), against a bar of 15% and 90% for predicting no change", "least_change_taken_as_resolved": "57%"}, "Tauc gap": {"bar": "missed, with an error in a change of 23%, against a bar of 9% and 39% for predicting no change", "least_change_taken_as_resolved": "26%"}, "mean bond length": {"bar": "missed, with an error in a change of 2.7% among films, against a bar of 2% and 22% for predicting no change", "least_change_taken_as_resolved": "4%"}, "mean coordination number": {"bar": "missed, with an error in a change of 13% (15% among films), against a bar of 10% and 69% for predicting no change", "least_change_taken_as_resolved": "17%"}}}, "density_g_per_cm3": {"mean": 2.225, "standard_error": 0.036, "cells": 6}, "youngs_modulus_gpa": {"mean": 56.582, "standard_error": 4.616, "cells": 6}, "refractive_index": {"mean": 1.518, "standard_error": 0.007, "cells": 4}, "static_dielectric_constant": {"mean": 4.61, "standard_error": 0.136, "cells": 4}, "tauc_gap_ev": {"mean": 6.995, "standard_error": 0.131, "cells": 4}, "mean_coordination": {"mean": 3.529, "standard_error": 0.018, "cells": 6}, "mean_bond_length_angstrom": {"mean": 1.56, "standard_error": 0.004, "cells": 6}, "formation_energy_ev_per_atom": {"mean": -2.728, "standard_error": 0.007, "cells": 6}, "reuss_lower_bound_on_youngs_modulus_gpa": 47.7, "neighbours": {"Al": {"O": {"number": 4.429, "median_distance_angstrom": 1.803}}, "B": {"O": {"number": 3.045, "median_distance_angstrom": 1.37}}, "O": {"Al": {"number": 1.033, "median_distance_angstrom": 1.803}, "B": {"number": 1.319, "median_distance_angstrom": 1.37}}}, "spectrum": {"note": "Near and below the gap it includes the defect states that so fast a quench leaves.", "photon_energy_ev": [6.0, 6.5, 7.0, 7.5, 8.0, 8.5, 9.0, 9.5, 10.0], "epsilon_2": [0.002, 0.007, 0.038, 0.105, 0.242, 0.472, 0.889, 1.475, 1.841]}, "notes_on_the_results": {"remarks": ["HSE06's highest filled and lowest empty levels at Γ, which may be a defect's, lie 6.04, 6.24, 6.05, 6.44 eV apart in the cells. It puts the six levels on each side of the gap 1.14 eV further apart, on average, than r²SCAN does.", "Tauc's line is fitted to the cells' mean r²SCAN spectrum of independent electrons, raised by that much, where α is 30,000 to 200,000 cm⁻¹. α first reaches 10,000 cm⁻¹ at 7.10 eV and 100,000 cm⁻¹ at 8.45 eV.", "The cells' own indices are 1.513, 1.501, 1.535, 1.523, and those cells' mean density is 2.191 g/cm³."]}, "run_times": ["melt and quench on the learned potential PET-MAD-S 1.6 (with VASP's single points, to correct its pressure), 6 runs (100 atoms): 6,626 to 6,949 s each on 4 vCPUs (AMD EPYC).", "r²SCAN+rVV10 relaxation in VASP, 6 runs (100 atoms): 188 to 558 s each on 16 vCPUs (AMD EPYC, Intel Xeon).", "r²SCAN response to a field in VASP, 4 runs (100 atoms): 695 to 1,172 s each on 16 vCPUs (AMD EPYC, Intel Xeon).", "r²SCAN response to a field in VASP (again, by damped steps, as the Born charges had missed their sum rule) (100 atoms): 1,668 s on 16 vCPUs (AMD EPYC).", "r²SCAN+rVV10 force constants in VASP, 4 runs (100 atoms): 382 to 650 s each on 16 vCPUs (AMD EPYC, Intel Xeon).", "r²SCAN+rVV10 elastic constants in VASP, 6 runs (100 atoms): 567 to 838 s each on 16 vCPUs (AMD EPYC, Intel Xeon).", "HSE06 levels in VASP, 4 runs (100 atoms): 76 to 130 s each on 16 vCPUs (AMD EPYC, Intel Xeon).", "r²SCAN optical spectrum in VASP, 4 runs (100 atoms): 345 to 564 s each on 16 vCPUs (AMD EPYC, Intel Xeon)."]}